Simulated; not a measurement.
{"formula": "Y4Zr3O12", "space_group": "P1", "property": "electric field gradients and quadrupole couplings", "method": {"name": "r²SCAN", "program": "dft", "known_error": "In our tests on 74 crystals, 83 quadrupole couplings of various elements lay typically 10% from the measured ones, and within 25% four times in five, though small ones can be far off."}, "notes": ["The gradients are for atoms at rest. Vzz is the tensor's principal value of largest size. A coupling is the size of eQVzz/h, for the isotope's tabulated quadrupole moment Q (Stone, IAEA, INDC(NDS)-0833, 2021). A site's number counts its element's sites in the structure's order.", "The remaining notes are on the crystal's structure and ground state.", "The gap in r²SCAN is typically 20 to 30% too narrow, by our tests."], "caution": "Some of these results are doubtful; see the notes after them.", "values": {"sites": {"Y1": {"Vzz_1e21_V_per_m2": -7.33, "asymmetry": 0.55}, "Y2": {"Vzz_1e21_V_per_m2": 5.89, "asymmetry": 0.97}, "Y3": {"Vzz_1e21_V_per_m2": -6.71, "asymmetry": 0.24}, "Y4": {"Vzz_1e21_V_per_m2": 8.42, "asymmetry": 0.69}, "Zr1": {"Vzz_1e21_V_per_m2": 11.0, "asymmetry": 0.69, "isotope": "91Zr", "quadrupole_coupling_size_MHz": 46.7, "highest_NQR_line_MHz": 13.0}, "Zr2": {"Vzz_1e21_V_per_m2": 12.9, "asymmetry": 0.07, "isotope": "91Zr", "quadrupole_coupling_size_MHz": 54.9, "highest_NQR_line_MHz": 16.5}, "Zr3": {"Vzz_1e21_V_per_m2": 7.75, "asymmetry": 0.61, "isotope": "91Zr", "quadrupole_coupling_size_MHz": 33.0, "highest_NQR_line_MHz": 9.31}, "O1": {"Vzz_1e21_V_per_m2": 1.89, "asymmetry": 0.32, "Vzz_axis": "at 88° to its shortest bond (to Zr)", "isotope": "17O", "quadrupole_coupling_size_MHz": 1.17, "highest_NQR_line_MHz": 0.345}, "O2": {"Vzz_1e21_V_per_m2": -2.39, "asymmetry": 0.9, "Vzz_axis": "at 41° to its shortest bond (to Y)", "isotope": "17O", "quadrupole_coupling_size_MHz": 1.48, "highest_NQR_line_MHz": 0.398}, "O3": {"Vzz_1e21_V_per_m2": -2.93, "asymmetry": 0.75, "Vzz_axis": "at 74° to its shortest bond (to Zr)", "isotope": "17O", "quadrupole_coupling_size_MHz": 1.81, "highest_NQR_line_MHz": 0.501}, "O4": {"Vzz_1e21_V_per_m2": 2.16, "asymmetry": 0.55, "Vzz_axis": "at 61° to its shortest bond (to Zr)", "isotope": "17O", "quadrupole_coupling_size_MHz": 1.34, "highest_NQR_line_MHz": 0.381}, "O5": {"Vzz_1e21_V_per_m2": 1.91, "asymmetry": 0.88, "Vzz_axis": "at 89° to its shortest bond (to Zr)", "isotope": "17O", "quadrupole_coupling_size_MHz": 1.18, "highest_NQR_line_MHz": 0.319}, "O6": {"Vzz_1e21_V_per_m2": -2.42, "asymmetry": 0.82, "Vzz_axis": "at 27° to its shortest bond (to Zr)", "isotope": "17O", "quadrupole_coupling_size_MHz": 1.5, "highest_NQR_line_MHz": 0.407}, "O7": {"Vzz_1e21_V_per_m2": 2.4, "asymmetry": 0.9, "Vzz_axis": "at 77° to its shortest bond (to Zr)", "isotope": "17O", "quadrupole_coupling_size_MHz": 1.49, "highest_NQR_line_MHz": 0.4}, "O8": {"Vzz_1e21_V_per_m2": -1.67, "asymmetry": 0.9, "Vzz_axis": "at 28° to its shortest bond (to Zr)", "isotope": "17O", "quadrupole_coupling_size_MHz": 1.03, "highest_NQR_line_MHz": 0.278}, "O9": {"Vzz_1e21_V_per_m2": 1.93, "asymmetry": 0.57, "Vzz_axis": "at 81° to its shortest bond (to Zr)", "isotope": "17O", "quadrupole_coupling_size_MHz": 1.19, "highest_NQR_line_MHz": 0.339}, "O10": {"Vzz_1e21_V_per_m2": 2.03, "asymmetry": 0.88, "Vzz_axis": "at 75° to its shortest bond (to Zr)", "isotope": "17O", "quadrupole_coupling_size_MHz": 1.26, "highest_NQR_line_MHz": 0.339}, "O11": {"Vzz_1e21_V_per_m2": -2.03, "asymmetry": 0.92, "Vzz_axis": "at 31° to its shortest bond (to Zr)", "isotope": "17O", "quadrupole_coupling_size_MHz": 1.26, "highest_NQR_line_MHz": 0.337}, "O12": {"Vzz_1e21_V_per_m2": 2.34, "asymmetry": 0.87, "Vzz_axis": "at 27° to its shortest bond (to Zr)", "isotope": "17O", "quadrupole_coupling_size_MHz": 1.45, "highest_NQR_line_MHz": 0.392}}}, "structure": {"cell": {"a": 6.373, "b": 6.394, "c": 6.392, "alpha": 98.85, "beta": 99.26, "gamma": 99.69}, "sites": [["Y", "1a", 0, 0, 0], ["Y", "1a", 0.0912, 0.2527, 0.5551], ["Y", "1a", 0.3928, 0.7812, 0.7246], ["Y", "1a", 0.5581, 0.0796, 0.2558], ["Zr", "1a", 0.3122, 0.5295, 0.1651], ["Zr", "1a", 0.7021, 0.3934, 0.8627], ["Zr", "1a", 0.8401, 0.7004, 0.4696], ["O", "1a", 0.0188, 0.3544, 0.954], ["O", "1a", 0.106, 0.9509, 0.679], ["O", "1a", 0.1141, 0.5733, 0.4223], ["O", "1a", 0.2724, 0.2283, 0.2738], ["O", "1a", 0.2769, 0.8077, 0.0493], ["O", "1a", 0.3815, 0.4461, 0.8044], ["O", "1a", 0.5209, 0.783, 0.4239], ["O", "1a", 0.6262, 0.0795, 0.9188], ["O", "1a", 0.6447, 0.4837, 0.1815], ["O", "1a", 0.7534, 0.3165, 0.5493], ["O", "1a", 0.7715, 0.7043, 0.7838], ["O", "1a", 0.8764, 0.9546, 0.2981]], "relaxed_in": "r²SCAN", "starting_structure": "a calculated one from the Materials Project"}, "ground_state": {"method": "r²SCAN", "program": "dft", "energy_above_hull_meV_per_atom": 7, "magnetic_order": "none"}, "notes_on_the_results": {"notes": ["By Löwdin's projections, O3's p orbital along the axis of Vzz holds 1.71 electrons, and the two across it 1.65 each on average; O6's p orbital along the axis of Vzz holds 1.69 electrons, and the two across it 1.67 each on average; O7's p orbital along the axis of Vzz holds 1.66 electrons, and the two across it 1.68 each on average. These counts move charge from anions to cations, so they compare only between sites with like neighbours, and to about 0.03 electron. In our tests an imbalance of under 0.2 electron followed the gradient poorly.", "Where the asymmetry is near 1, Vzz's sign and axis say little.", "The remaining notes are on the crystal's structure and ground state.", "The crystal lies 7 meV per atom above another structure of this formula, one from the Materials Project in space group P-1."]}, "run_times": {"this_property": ["r²SCAN single point with electric field gradients (19 atoms, 168 k-points): 16 s on 16 vCPUs (AMD EPYC).", "r²SCAN single point (19 atoms, 168 k-points): 20 s on 16 vCPUs (AMD EPYC).", "Together these used 9.6 vCPU-minutes."]}}